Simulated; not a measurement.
{"material": "amorphous SiO₂/largely crystalline HfO₂ with an oxide layer of 50% In and 50% Th", "family": "dipole layers between amorphous silica and largely crystalline hafnia", "design": {"dopant": "Th", "codopant": "In", "share": 50}, "added_cations_1e14_per_cm2": {"In": 3.63, "Th": 3.63}, "method": "Learned potentials made this structure. NEP89 quenched the two films, and PET-MAD relaxed them, and then, with every mass set to 25 u, melted the middle of the stack at 5000 K, held it at 3200 K for 4.5 ps, cooled it to 1400 K in 9 ps and then to 100 K, and relaxed it. r²SCAN at 500 eV (PAW, Γ point, dipole correction) then relaxed it for up to 12 steps, towards 0.12 eV/Å. Atoms tagged 0 stayed where the potentials put them, and those tagged 2 moved as one body. The undoped stacks' and crystalline oxides' values were calculated beforehand in the DFT code, with the same PAW files. A threshold shift is the vacuum step of a blank, which is the same stack with a layer of HfO₂, less this stack's.", "check_against_measurements": "This method missed its check: for six elements, differences between mean shifts were 0.32 V off, where 0.25 was allowed and predicting no change gives 0.44. That supports a large change's direction, and not its size. The other quantities are unchecked. No measured shift was compared for In. No measured shift was compared for Th.", "limits": "There is no silicon channel, gate metal or fixed charge, and the layer was put at the interface by hand. The potentials have no explicit long-range electrostatics. PET-MAD's energies favour large dipoles more than r²SCAN's do, so it probably exaggerates differences between layers. The slab's free faces can set its gap. The melt's height is fixed by an assumed volume for each oxide, which the added thickness mostly repeats.", "note": "This is one small glass. Its step scatters from glass to glass by 0.6 to 1.2 V, depending on the layer, so only the mean of many is a prediction. A state's shares are as the DFT code divides it among the atoms, and another division would give other shares.", "zero_of_the_shifts": "The blank only adds HfO₂ to HfO₂, which should shift nothing, yet its vacuum step lies 0.26 ± 0.05 V from that of the stack with no layer, for an unknown cause. So the zero of these shifts is unsure by about that much, and those from the blank were mostly more negative than the measured ones. This layer's mean shift is negative from the blank and positive from the stack with no layer, so the calculation doesn't show which way it moves a threshold.", "threshold_shift_of_all_cells_V": {"mean": -0.2, "standard_error": 0.065, "cells": 126, "mean_from_the_stack_with_no_layer": 0.063}, "r2SCAN": {"vacuum_step_hafnia_less_silica_eV": -1.701, "slab_gap_eV": 2.957, "highest_filled_state_shares": {"O": 0.92, "Si": 0.02, "Hf": 0.0, "Th": 0.04, "In": 0.01}, "lowest_empty_state_shares": {"O": 0.54, "Si": 0.03, "Hf": 0.03, "Th": 0.02, "In": 0.37}, "threshold_shift_V": 0.083, "largest_force_left_eV_per_angstrom": 0.119, "dopants": {"In": {"effective_coordination_number": 4.16, "oxygen_bond_angstrom": 2.098, "share_of_its_oxygens_on_Si": 0.67, "share_of_its_oxygens_on_Hf": 0.2}, "Th": {"effective_coordination_number": 6.2, "oxygen_bond_angstrom": 2.369, "share_of_its_oxygens_on_Si": 0.62, "share_of_its_oxygens_on_Hf": 0.48}}, "Si_O_Si_bridges": 38, "oxygens_on_one_Si": 20, "O_O_bonds": 0}, "structure_from_the_learned_potentials": {"cell_angstrom": [10.5, 10.5, 30.0], "elements": "O O O O O O Si Si O Si Si O Si Si O O O Si O O O O O Si O Si O O O O O O Si O O Si Si Si O Si O O O O Si O O O Si O O Si Si Si O Si O O O Si O Si O O O Si O O O Si O O O Hf O Hf O O Hf O O O O O Hf Hf O O O O O O Hf O Hf O O O O Hf O O O O O O Hf Hf Hf Hf O O Hf O O O Hf Hf O O O Hf O O O Hf Hf Hf O Hf O O O Hf Hf O O Hf O O O O O Hf O O Th Th O In O O Th O O In O Th In O O O O O In O", "tags": "0100101101011100000011111000011001011101100101010000111000100011111111112112211222121222121121121111222111121211222221222121222221211211121121111111111111111111111111", "positions_angstrom": [[6.141, 8.973, 7.649], [3.12, 1.644, 15.521], [9.391, 1.949, 9.409], [10.166, 5.298, 6.603], [0.83, 7.707, 10.184], [6.963, 2.756, 8.762], [8.363, 3.178, 9.522], [10.379, 6.354, 13.478], [1.742, 6.793, 5.831], [4.468, 8.501, 10.695], [8.683, 5.002, 7.209], [8.913, 0.355, 11.519], [1.391, 0.212, 17.349], [5.522, 0.482, 12.469], [5.403, 3.307, 6.804], [3.148, 7.397, 8.008], [1.824, 9.548, 8.332], [3.17, 6.574, 6.603], [3.683, 3.306, 8.782], [4.172, 9.455, 9.398], [6.73, 10.37, 13.389], [7.018, 3.685, 13.507], [1.096, 6.403, 12.4], [3.007, 4.037, 10.151], [5.524, 7.258, 10.481], [0.199, 6.823, 6.353], [8.494, 9.266, 6.925], [4.538, 7.1, 5.875], [6.724, 8.22, 5.354], [2.575, 2.768, 11.031], [3.714, 6.969, 17.045], [7.877, 6.436, 6.988], [0.592, 8.653, 8.919], [1.914, 5.293, 10.091], [10.077, 9.801, 9.402], [9.038, 0.403, 9.922], [2.884, 0.678, 14.209], [6.703, 10.243, 15.018], [7.638, 0.006, 9.163], [1.805, 6.708, 10.97], [5.714, 9.149, 15.672], [3.407, 5.007, 6.855], [8.854, 4.558, 8.782], [2.454, 9.658, 14.569], [5.357, 8.448, 6.292], [10.232, 4.981, 14.286], [4.016, 9.436, 6.634], [5.067, 5.519, 15.493], [8.147, 7.855, 6.143], [7.968, 3.675, 6.524], [6.979, 1.038, 6.816], [7.304, 10.127, 7.637], [3.658, 5.49, 16.265], [5.392, 5.653, 10.293], [5.097, 9.665, 11.622], [4.506, 4.257, 7.77], [0.11, 7.644, 7.755], [5.345, 5.358, 8.684], [6.497, 1.298, 15.467], [3.329, 9.028, 8.083], [9.567, 7.525, 5.375], [6.842, 2.643, 7.152], [8.144, 3.13, 11.171], [9.367, 2.234, 14.771], [0.233, 3.083, 12.116], [6.722, 3.435, 11.957], [4.122, 4.904, 10.951], [0.337, 9.449, 17.158], [6.5, 4.829, 11.129], [1.756, 2.757, 12.437], [4.285, 0.793, 13.429], [1.729, 1.273, 13.205], [10.389, 3.636, 24.644], [3.419, 9.437, 19.28], [10.398, 7.864, 20.776], [10.388, 10.326, 23.119], [5.138, 9.208, 22.832], [8.656, 5.435, 19.009], [5.308, 6.835, 20.462], [5.137, 6.486, 22.632], [5.138, 3.956, 22.822], [6.886, 3.637, 24.642], [5.079, 3.194, 19.01], [8.638, 9.211, 22.826], [5.095, 1.701, 20.574], [6.888, 5.075, 23.113], [10.39, 6.442, 24.584], [10.386, 1.193, 24.596], [8.253, 9.872, 15.446], [1.637, 9.206, 22.827], [10.416, 5.377, 20.945], [1.646, 2.941, 19.001], [1.637, 7.734, 24.216], [3.281, 0.074, 20.993], [3.204, 4.135, 19.262], [8.639, 3.961, 22.83], [10.419, 0.099, 21.014], [1.692, 8.251, 19.019], [1.601, 5.484, 18.952], [7.102, 9.576, 19.195], [5.146, 1.235, 22.635], [8.638, 6.488, 22.63], [3.385, 8.882, 24.646], [6.893, 2.714, 20.668], [5.323, 8.579, 18.736], [1.472, 0.315, 19.006], [6.967, 4.204, 19.138], [1.638, 2.487, 24.221], [8.651, 6.766, 20.515], [5.137, 7.735, 24.219], [3.461, 5.389, 20.858], [10.361, 2.692, 20.73], [10.39, 5.073, 23.113], [3.388, 6.439, 24.588], [1.642, 6.483, 22.63], [10.386, 8.883, 24.643], [3.388, 10.32, 23.118], [10.39, 9.295, 19.359], [6.887, 6.443, 24.587], [6.888, 8.884, 24.645], [8.639, 1.241, 22.635], [1.594, 1.596, 20.603], [1.64, 3.954, 22.826], [6.857, 0.176, 20.859], [3.389, 3.634, 24.643], [3.389, 5.072, 23.113], [8.637, 7.738, 24.215], [5.139, 2.489, 24.217], [3.39, 1.192, 24.587], [8.661, 1.596, 20.549], [1.634, 1.234, 22.638], [6.872, 5.368, 20.95], [8.653, 8.264, 18.923], [6.888, 10.326, 23.12], [10.379, 4.161, 19.131], [3.554, 7.878, 20.61], [5.692, 5.865, 18.691], [8.638, 2.488, 24.221], [4.465, 0.709, 18.929], [3.347, 2.701, 20.831], [6.892, 1.194, 24.595], [6.909, 3.516, 16.969], [6.932, 7.961, 20.719], [1.69, 6.773, 20.504], [2.869, 9.992, 17.192], [3.148, 7.655, 11.202], [4.933, 1.838, 16.978], [1.062, 3.562, 15.38], [2.246, 5.734, 15.506], [7.008, 4.749, 15.232], [0.69, 1.45, 16.67], [8.63, 2.885, 18.91], [1.918, 8.081, 15.965], [6.755, 0.596, 17.879], [7.511, 6.66, 15.919], [8.582, 7.991, 14.722], [8.957, 0.302, 18.977], [8.672, 1.696, 16.807], [5.779, 7.374, 16.896], [3.482, 4.114, 17.134], [5.939, 1.96, 11.819], [0.182, 7.531, 14.681], [2.364, 3.721, 13.563], [10.199, 3.885, 17.128], [9.268, 1.887, 12.764], [8.913, 6.905, 13.022]]}, "structure_after_r2SCAN": {"cell_angstrom": [10.5, 10.5, 30.0], "elements": "O O O O O O Si Si O Si Si O Si Si O O O Si O O O O O Si O Si O O O O O O Si O O Si Si Si O Si O O O O Si O O O Si O O Si Si Si O Si O O O Si O Si O O O Si O O O Si O O O Hf O Hf O O Hf O O O O O Hf Hf O O O O O O Hf O Hf O O O O Hf O O O O O O Hf Hf Hf Hf O O Hf O O O Hf Hf O O O Hf O O O Hf Hf Hf O Hf O O O Hf Hf O O Hf O O O O O Hf O O Th Th O In O O Th O O In O Th In O O O O O In O", "tags": "0100101101011100000011111000011001011101100101010000111000100011111111112112211222121222121121121111222111121211222221222121222221211211121121111111111111111111111111", "positions_angstrom": [[6.141, 8.973, 7.649], [3.288, 1.741, 15.46], [9.391, 1.949, 9.409], [10.166, 5.298, 6.603], [0.862, 7.718, 10.18], [6.963, 2.756, 8.762], [8.372, 3.176, 9.502], [10.413, 6.465, 13.442], [1.742, 6.793, 5.831], [4.504, 8.513, 10.691], [8.683, 5.002, 7.209], [8.951, 0.406, 11.523], [1.608, 0.396, 17.25], [5.619, 0.514, 12.404], [5.403, 3.307, 6.804], [3.148, 7.397, 8.008], [1.824, 9.548, 8.332], [3.17, 6.574, 6.603], [3.683, 3.306, 8.782], [4.172, 9.455, 9.398], [6.865, 10.484, 13.32], [7.155, 3.666, 13.469], [1.141, 6.408, 12.385], [3.008, 4.037, 10.134], [5.538, 7.261, 10.462], [0.199, 6.823, 6.353], [8.494, 9.266, 6.925], [4.538, 7.1, 5.875], [6.724, 8.22, 5.354], [2.541, 2.746, 10.96], [3.955, 7.071, 16.873], [7.877, 6.436, 6.988], [0.592, 8.653, 8.919], [1.942, 5.312, 10.072], [10.077, 9.801, 9.402], [9.043, 0.405, 9.924], [3.013, 0.744, 14.186], [6.882, 10.388, 14.949], [7.638, 0.006, 9.163], [1.844, 6.724, 10.957], [5.967, 9.233, 15.594], [3.407, 5.007, 6.855], [8.854, 4.558, 8.782], [2.586, 9.727, 14.569], [5.357, 8.448, 6.292], [10.148, 5.106, 14.261], [4.016, 9.436, 6.634], [5.296, 5.547, 15.305], [8.147, 7.855, 6.143], [7.968, 3.675, 6.524], [6.979, 1.038, 6.816], [7.304, 10.127, 7.637], [3.895, 5.595, 16.081], [5.396, 5.656, 10.294], [5.194, 9.667, 11.599], [4.506, 4.257, 7.77], [0.11, 7.644, 7.755], [5.345, 5.358, 8.684], [6.632, 1.428, 15.401], [3.329, 9.028, 8.083], [9.567, 7.525, 5.375], [6.842, 2.643, 7.152], [8.188, 3.186, 11.14], [9.487, 2.391, 14.757], [0.274, 3.124, 12.204], [6.768, 3.466, 11.927], [4.139, 4.874, 10.942], [0.527, 9.644, 17.106], [6.514, 4.872, 11.15], [1.81, 2.762, 12.404], [4.394, 0.813, 13.376], [1.828, 1.307, 13.208], [10.645, 3.91, 24.556], [3.655, 9.68, 19.183], [10.644, 8.105, 20.703], [10.643, 10.6, 23.03], [5.394, 9.482, 22.743], [8.916, 5.661, 18.933], [5.548, 7.089, 20.38], [5.393, 6.76, 22.544], [5.394, 4.23, 22.734], [7.141, 3.91, 24.553], [5.336, 3.442, 18.942], [8.893, 9.485, 22.738], [5.34, 1.951, 20.475], [7.143, 5.348, 23.024], [10.646, 6.716, 24.496], [10.641, 1.466, 24.507], [8.452, 10.083, 15.364], [1.892, 9.48, 22.739], [10.672, 5.627, 20.861], [1.914, 3.17, 18.922], [1.892, 8.008, 24.127], [3.528, 0.33, 20.905], [3.463, 4.374, 19.182], [8.894, 4.235, 22.742], [10.679, 0.348, 20.93], [1.931, 8.467, 18.937], [1.858, 5.72, 18.87], [7.33, 9.799, 19.132], [5.401, 1.509, 22.546], [8.893, 6.762, 22.541], [3.64, 9.156, 24.558], [7.151, 2.96, 20.586], [5.54, 8.811, 18.665], [1.7, 0.542, 18.909], [7.228, 4.428, 19.043], [1.893, 2.761, 24.132], [8.895, 7.001, 20.424], [5.393, 8.009, 24.13], [3.724, 5.646, 20.767], [10.617, 2.93, 20.641], [10.645, 5.346, 23.024], [3.644, 6.713, 24.5], [1.898, 6.757, 22.542], [10.642, 9.157, 24.554], [3.643, 10.594, 23.029], [10.624, 9.524, 19.29], [7.142, 6.716, 24.498], [7.144, 9.158, 24.556], [8.894, 1.515, 22.546], [1.857, 1.836, 20.506], [1.895, 4.228, 22.738], [7.087, 0.423, 20.781], [3.644, 3.907, 24.555], [3.644, 5.346, 23.025], [8.892, 8.012, 24.126], [5.395, 2.762, 24.128], [3.646, 1.465, 24.499], [8.911, 1.84, 20.467], [1.889, 1.508, 22.549], [7.119, 5.618, 20.86], [8.892, 8.483, 18.848], [7.144, 10.6, 23.031], [10.64, 4.387, 19.042], [3.796, 8.138, 20.538], [5.958, 6.114, 18.603], [8.894, 2.762, 24.133], [4.644, 0.98, 18.822], [3.6, 2.962, 20.759], [7.148, 1.468, 24.507], [7.16, 3.698, 16.887], [7.173, 8.211, 20.645], [1.939, 7.014, 20.418], [3.07, 10.138, 17.12], [3.183, 7.671, 11.211], [5.112, 2.09, 16.876], [1.148, 3.716, 15.234], [2.446, 5.819, 15.378], [7.319, 4.894, 15.102], [0.866, 1.634, 16.612], [8.888, 3.106, 18.829], [2.047, 8.157, 15.968], [6.953, 0.821, 17.831], [7.72, 6.8, 15.866], [8.738, 8.185, 14.685], [9.172, 0.511, 18.92], [8.849, 1.852, 16.775], [5.998, 7.509, 16.84], [3.74, 4.279, 17.051], [5.986, 2.002, 11.748], [0.308, 7.605, 14.659], [2.492, 3.773, 13.449], [10.458, 4.13, 17.062], [9.246, 1.963, 12.767], [8.994, 7.107, 12.97]]}, "run_times": ["melt and quench of 2 cells with the learned potential PET-MAD, 64 runs (166 atoms): 2,127 to 7,478 s each on 4 vCPUs (AMD EPYC, Intel Xeon).", "r²SCAN relaxation, 128 runs (166 atoms): 109 to 1,569 s each on 16 vCPUs (AMD EPYC, Intel Xeon).", "HSE06 single point, 4 runs (166 atoms): 486 to 1,029 s each on 16 vCPUs (AMD EPYC, Intel Xeon)."]}